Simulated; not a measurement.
{"formula": "KLiBe2F6", "space_group": "C2/c", "property": "band gap", "method": {"name": "HSE06, without phonons or spin–orbit coupling, but for the values that name the coupling", "program": "dft"}, "structure": {"cell": {"a": 9.553, "b": 9.298, "c": 5.124, "beta": 103.49}, "sites": [["K", "4e", 0, 0.199, 0.25], ["Li", "4e", 0, 0.5852, 0.25], ["Be", "8f", 0.2192, 0.0854, 0.8041], ["F", "8f", 0.1177, 0.4319, 0.1248], ["F", "8f", 0.1556, 0.2336, 0.74], ["F", "8f", 0.1585, 0.0116, 0.0371]], "relaxed_in": "r²SCAN", "starting_structure": "a calculated one from the Alexandria database"}, "values": {"band_gap_eV": 10.08, "gap_type": "direct", "valence_top_at": "Γ", "conduction_bottom_at": "Γ", "least_direct_gap_eV": 10.08, "band_gap_with_spin_orbit_eV": 10.08}, "ground_state": {"method": "r²SCAN", "program": "dft", "energy_above_hull_meV_per_atom": 14, "band_gap_eV": 8.67, "magnetic_order": "none"}, "notes_on_the_results": {"notes": ["Spin–orbit coupling doesn't change the gap in r²SCAN on this structure, and so is taken not to change HSE06's."], "on_the_method": {"known_error": "In our tests on 19 halides to which it gave over 6 eV, HSE06 was 2 eV narrower than the measured gap on average."}}, "run_times": {"this_property": ["HSE06 single point with band energies (20 atoms, 24 k-points, bands at 3 k-points): 13 s on 16 vCPUs (Intel Xeon).", "r²SCAN+SOC single point with band energies (20 atoms, 48 k-points, with a search for the band edges over many further k-points): 13 s on 16 vCPUs (Intel Xeon).", "Together these used 6.9 vCPU-minutes.", "Of these, the runs added for a study of the band edges with spin–orbit coupling (methods run: r²SCAN+SOC) used 3.5 vCPU-minutes.", "A calculation may also rest on runs that weren't added for it."]}}